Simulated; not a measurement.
{"formula": "TlMgIO6", "space_group": "P312", "property": "relaxed structure and formation energy", "method": {"name": "r²SCAN", "program": "our DFT code", "known_error": "On oxides and halides in our tests, it missed measured formation enthalpies by 0.07 eV per atom and volumes by 1% on average. Its competing phases and elements may have used any of our builds. Put on one zero, their energies agreed within 0.13 meV per atom in nine of ten, but about one magnetic run in fifty ended in another state."}, "notes": ["A learned potential took the relaxation's first steps, and DFT finished it. No distortion of lower symmetry was looked for, except any that an order of spins or orbitals brings, so the crystal may be unstable against one.", "The values with spin–orbit coupling rest on a further run, with no atom moved. All the others leave it out. In our tests on six compounds, our DFT code and VASP differed by 0.01 eV per atom on average in the coupling's effect on the formation energy.", "The hull is built from a list of measured and predicted phases of these elements, in the same method. Most of those were relaxed by a learned potential and then loosely by DFT, which in a few left the potential's cell as it was.", "Without spin–orbit coupling, which lowers free atoms of Tl, Pb, Bi and Po, the cohesive energy is too high.", "The formation energy is relative to hcp Tl, hcp Mg, solid I₂ and O₂ molecules.", "Our list of phases has no other structure of this formula, so none was compared."], "structure": {"cell": {"a": 5.185, "c": 4.689}, "sites": [["Tl", "1a", 0, 0, 0], ["Mg", "1d", "1/3", "2/3", 0.5], ["I", "1f", "2/3", "1/3", 0.5], ["O", "6l", 0.374, 0.023, 0.7237]], "relaxed_in": "r²SCAN", "before_relaxation": {"source": "a guess, made by putting other elements into another crystal's structure, and relaxing or resizing it with learned potentials", "space_group": "P312", "cell": {"a": 5.186, "c": 4.725}, "sites": [["Tl", "1a", 0, 0, 0], ["Mg", "1d", "1/3", "2/3", 0.5], ["I", "1f", "2/3", "1/3", 0.5], ["O", "6l", 0.373, 0.0204, 0.7247]]}}, "values": {"formation_energy_eV_per_atom": -1.068, "energy_above_hull_meV_per_atom": 0, "cohesive_energy_eV_per_atom": 3.52, "band_gap_eV": 0.89, "gap_is_direct": false, "least_direct_gap_eV": 1.26, "density_g_per_cm3": 6.87, "volume_Å3_per_atom": 12.13, "magnetic_order": "none", "formation_energy_with_spin_orbit_eV_per_atom": -1.045, "band_gap_with_spin_orbit_eV": 0.9, "least_direct_gap_with_spin_orbit_eV": 1.27, "dimensions_of_bonding": 3, "is_polar": false, "nearest_neighbours_Å": {"I–O": 1.88, "Mg–O": 2.04, "Tl–O": 2.29}, "neighbours": {"Tl": "6 O at 2.29 Å [TlO₆ octahedron, angles 85 to 93°]", "Mg": "6 O at 2.04 Å [MgO₆ octahedron, angles 77 to 96°]", "I": "6 O at 1.88 Å [IO₆ octahedron, angles 85 to 92°]", "O": "1 I at 1.88 Å, 1 Mg at 2.04 Å and 1 Tl at 2.29 Å"}, "shortest_distances_of_other_pairs_Å": {"Tl–Mg": 3.8}, "lowest_mixture_of_other_formulas": [{"formula": "Tl6IO12", "space_group": "R-3", "share_of_atoms": 0.352, "formation_energy_eV_per_atom": -0.712, "structure_is_from": "Alexandria"}, {"formula": "Mg5I2O12", "space_group": "P1", "share_of_atoms": 0.308, "formation_energy_eV_per_atom": -1.749, "structure_is_by_analogy": true}, {"formula": "Mg(IO3)2", "space_group": "P2_1", "share_of_atoms": 0.271, "formation_energy_eV_per_atom": -0.979, "structure_is_from": "the Materials Project"}, {"formula": "O2", "space_group": "C2/m", "share_of_atoms": 0.069, "formation_energy_eV_per_atom": -0.028, "structure_is_from": "the Materials Project"}], "energy_above_that_mixture_meV_per_atom": -12}, "notes_on_the_results": {"notes": ["Through its 6 O, Tl shares corners with 6 Mg and 6 I. Through its 6 O, Mg shares edges with 3 I, and corners with 6 Tl. Through its 6 O, I shares edges with 3 Mg, and corners with 6 Tl.", "The relaxed crystal is itself among the listed phases, one built by analogy with a form of TlNiIO₆.", "No moments survive from a start with parallel spins.", "The band gap is indirect, from a point near k = (0.53, −0.06, 0.32) to Γ. The least direct gap lies at Γ. Here k is in the reciprocal axes of the conventional cell.", "At its size, the gap in r²SCAN is typically 20 to 40% too narrow, by our tests, and can be under half the real one."]}, "run_times": {"relaxation_and_ground_state": ["The learned potential PET-MAD, first guess at the structure, which DFT may not use (9 atoms): 11 s on 4 vCPUs (Intel Xeon).", "Our DFT code, r²SCAN single point, 3 runs (9 atoms): from 8 s (96 k-points, spin-polarised) to 15 s (392 k-points) on 4 vCPUs (Intel Xeon), summing to 31 s.", "Our DFT code, r²SCAN relaxation (9 atoms, 6×6×6 k-mesh, 6 steps): 19 s on 4 vCPUs (Intel Xeon).", "Our DFT code, r²SCAN single point with band energies, 2 runs (9 atoms, 252 k-points): 9 s (bands at 15 k-points) and 16 s (bands at 139 k-points) on 4 vCPUs (Intel Xeon).", "Our DFT code, r²SCAN+SOC single point with band energies (9 atoms, 150 k-points, bands at 10 k-points): 23 s on 4 vCPUs (Intel Xeon).", "Together these used 7.3 vCPU-minutes."]}}